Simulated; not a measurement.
{"formula": "GeSbP", "space_group": "Pm", "property": "orbital make-up of the electronic states", "method": {"name": "r²SCAN+rVV10, with Löwdin's projections of the states", "program": "our DFT code", "known_error": "In our tests on 61 crystals, our DFT code and VASP agreed within 0.05 eV on a centre and 1 point on a share nine times in ten, but another choice of orbitals often changes a share by 10 to 60% of itself, and typically moves a centre by 0.1 eV, or by 0.3 for an early metal's d and 0.7 for a metal's p."}, "notes": ["Our DFT code projects the states on free atoms' orbitals, made orthogonal by Löwdin's method, and our own script averages over energy, so counts and shares are approximate.", "A shell's centre is the mean energy of the middle 80% of its filled states, over all its element's atoms, and its marks are the means around their 10% and 90% points. Its count includes its share of the bonds, so a formally empty shell has one too.", "Energies are from the valence-band top, and states are counted down to −17 eV. A shell may have gaps between its marks, so its centre is a mean and needn't be a level. Weight in a distant band can pull a mark far out, and the centre too.", "The shares of the highest filled and the lowest empty state are means over any states that are degenerate with them. Those within 0.3 eV can differ, since a flatter band nearby can outweigh that state.", "The rest of the states lies in shells that aren't named, such as most elements' outer s, or in no orbital, as between the atoms.", "These states are calculated without spin–orbit coupling, which would split Sb 5p."], "caution": "The crystal's structure or ground state is in some doubt; see the notes after the results.", "structure": {"cell": {"a": 5.907, "b": 3.759, "c": 7.012, "beta": 101.31}, "sites": [["Ge", "1a", 0, 0, 0], ["Ge", "1b", 0.4553, 0.5, 0.8095], ["Sb", "1a", 0.1297, 0, 0.3887], ["Sb", "1b", 0.4925, 0.5, 0.4339], ["P", "1a", 0.5991, 0, 0.0004], ["P", "1b", 0.0549, 0.5, 0.8091]], "relaxed_in": "r²SCAN+rVV10", "starting_structure": "a calculated one from the Alexandria database"}, "values": {"filled_shells": {"Ge 4s": {"electrons_per_atom": 1.4, "centre_eV": -9.56, "lower_mark_eV": -13.3, "upper_mark_eV": -4.9}, "Ge 4p": {"electrons_per_atom": 2.5, "centre_eV": null, "lower_mark_eV": null, "upper_mark_eV": -1.8}, "Sb 5s": {"electrons_per_atom": 1.8, "centre_eV": -8.88, "lower_mark_eV": -11.8, "upper_mark_eV": -3.4}, "Sb 5p": {"electrons_per_atom": 3.1, "centre_eV": -2.92, "lower_mark_eV": -7.7, "upper_mark_eV": -0.9}, "P 3p": {"electrons_per_atom": 3.5, "centre_eV": -3.51, "lower_mark_eV": -8.2, "upper_mark_eV": -1.2}}, "shares_within_0.3_eV_of_the_valence_band_top_percent": {"P 3p": 42, "Sb 5p": 31, "Ge 4p": 13, "Sb 5s": 5, "Ge 4s": 2, "the rest": 7}, "shares_within_0.3_eV_of_the_conduction_band_bottom_percent": {"P 3p": 31, "Sb 5p": 24, "Ge 4s": 18, "Ge 4p": 14, "Sb 5s": 3, "the rest": 10}, "shares_of_the_highest_filled_state_percent": {"P 3p": 50, "Sb 5p": 25, "Ge 4p": 12, "Sb 5s": 3, "Ge 4s": 2, "the rest": 9}, "shares_of_the_lowest_empty_state_percent": {"P 3p": 58, "Ge 4s": 17, "Ge 4p": 8, "Sb 5p": 5, "Sb 5s": 1, "the rest": 11}}, "ground_state": {"method": "r²SCAN+rVV10", "program": "our DFT code", "energy_above_hull_meV_per_atom": 82, "magnetic_order": "none"}, "notes_on_the_results": {"notes": ["Part of Ge 4p lies far down, among the s bands, which pull its lower mark down to −11.4 eV, and can pull its centre too, which comes out at −4.93 eV, so neither is given as a value.", "The remaining notes are on the crystal's structure and ground state.", "In r²SCAN+rVV10, a gap as narrow as this crystal's is often half the real one, or less."]}, "run_times": {"this_property": ["Our DFT code, r²SCAN+rVV10 single point with density of states (6 atoms, 200 k-points, 1,200-point k-mesh for the density of states): 32 s on 16 vCPUs (AMD EPYC)."]}}